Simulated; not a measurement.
{"material": "amorphous Co₄₄Fe₂₀Si₁₉B₁₇", "nominal_atomic_percent": {"B": 17.0, "Co": 44.0, "Fe": 20.0, "Si": 19.0}, "how_its_cells_were_made": "The learned potential PET-OMat-S 1.0 cooled 4 melts of about 100 atoms (starting temperature 2600 to 2800 K) at 72 to 77 K/ps, with its pressure corrected to DFT's, to 45% of their starting temperature, and then to 300 K in a few ps. VASP, in r²SCAN at one k-point, with collinear spin from a ferromagnetic start, then relaxed each glass's atoms and volume at 0 K. So fast a quench leaves more disorder than a real glass has, and the composition may really crystallise or unmix.", "cell": "Number 4 of 4. One cell's values scatter about the glass's.", "atoms_in_the_cell": {"B": 17, "Co": 45, "Fe": 20, "Si": 19}, "structure": {"method": "A learned potential's quench, relaxed in r²SCAN by VASP.", "cubic_cell_side_angstrom": 10.082, "positions_angstrom": {"B": [[4.84, 0.07, 2.09], [1.77, 0.87, 1.15], [9.09, 2.66, 6.31], [3.74, 9.46, 0.88], [1.23, 4.15, 1.43], [0.46, 1.64, 5.92], [10.0, 4.72, 4.28], [0.65, 0.51, 7.3], [9.56, 5.5, 5.85], [2.02, 1.19, 8.2], [1.62, 8.11, 2.81], [3.88, 1.81, 9.07], [4.14, 5.47, 4.49], [6.22, 3.46, 5.08], [1.19, 7.88, 6.36], [4.75, 6.26, 6.13], [4.95, 2.47, 7.7]], "Co": [[0.19, 2.54, 4.16], [5.75, 6.36, 7.97], [0.31, 9.67, 5.38], [4.8, 8.15, 1.92], [6.98, 3.97, 3.11], [6.95, 2.54, 6.95], [0.07, 8.73, 7.82], [8.55, 7.83, 1.68], [7.35, 0.31, 8.63], [6.35, 0.11, 6.44], [4.84, 1.91, 5.64], [3.9, 1.62, 1.01], [4.39, 0.4, 7.81], [10.06, 7.03, 9.73], [2.82, 9.85, 2.59], [9.19, 7.53, 5.9], [0.64, 6.21, 7.46], [0.14, 0.69, 9.41], [2.27, 9.57, 7.02], [5.3, 5.74, 2.5], [2.99, 2.57, 7.25], [2.74, 6.1, 5.82], [2.36, 7.85, 0.93], [0.5, 2.47, 7.79], [2.49, 10.02, 9.59], [2.29, 1.07, 4.95], [4.16, 8.15, 9.37], [0.52, 9.28, 1.39], [5.94, 9.81, 3.96], [6.17, 5.5, 4.78], [3.29, 4.27, 1.5], [4.06, 3.88, 9.21], [4.62, 3.7, 3.73], [4.07, 7.99, 6.87], [8.82, 0.82, 6.9], [9.52, 4.31, 2.4], [7.97, 7.78, 8.07], [6.18, 5.1, 0.14], [8.26, 3.98, 5.15], [3.42, 6.0, 8.1], [4.81, 4.27, 6.46], [6.32, 1.51, 2.15], [1.94, 5.58, 10.06], [8.61, 0.09, 3.09], [8.87, 4.31, 7.55]], "Fe": [[6.53, 7.51, 0.23], [6.76, 7.49, 3.29], [4.57, 7.58, 4.38], [0.14, 2.19, 1.34], [6.05, 2.26, 9.54], [5.52, 10.05, 0.03], [1.82, 4.59, 3.53], [1.97, 2.68, 9.93], [7.83, 3.42, 0.76], [7.34, 1.66, 4.75], [8.19, 0.98, 0.69], [3.05, 6.53, 2.84], [9.97, 4.36, 9.82], [8.53, 6.13, 3.97], [2.38, 8.49, 4.74], [2.22, 2.43, 2.63], [0.9, 6.61, 4.56], [0.49, 6.37, 1.91], [0.87, 4.02, 5.96], [6.48, 7.81, 5.86]], "Si": [[4.2, 6.2, 0.41], [2.92, 3.29, 5.11], [8.12, 5.8, 9.16], [7.78, 5.72, 1.72], [4.16, 9.81, 5.48], [6.86, 9.34, 1.83], [5.92, 8.66, 8.1], [8.08, 9.44, 5.2], [1.85, 4.34, 8.08], [8.43, 2.33, 2.82], [0.81, 0.51, 3.25], [9.68, 8.24, 3.56], [2.01, 7.79, 8.62], [8.55, 2.38, 8.8], [7.63, 5.9, 6.57], [6.4, 4.2, 8.22], [8.88, 8.94, 9.81], [4.23, 1.43, 3.51], [5.39, 3.47, 1.5]]}}, "density": {"method": "The volume that VASP's r²SCAN gave after the learned potential's quench.", "known_error": "Against 31 measured amorphous metals it was 3% high on average, and its root-mean-square error in a change was 9%.", "g_per_cm3": 7.27}}